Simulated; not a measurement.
{"formula": "AcP5", "space_group": "P2_1/m", "property": "effective masses", "method": {"name": "r²SCAN without spin–orbit coupling or phonons, as the bare bands' conductivity masses, averaged over each edge's carriers at 300 K", "program": "The DFT code and BoltzTraP2 26.3.1"}, "notes": ["A carrier's mass is the harmonic mean over directions.", "The distance to the next band is the least at one k-point, among the states within 0.1 eV of the edge.", "Spin–orbit coupling on its heavy atoms can change the masses markedly.", "Coordinates of k are in the reciprocal axes of the conventional cell."], "caution": "Some of these results are doubtful; see the notes after them.", "structure": {"cell": {"a": 5.226, "b": 9.822, "c": 5.657, "beta": 103.29}, "sites": [["Ac", "2e", 0.0259, 0.25, 0.3645], ["P", "2e", 0.3129, 0.25, 0.9253], ["P", "4f", 0.3074, 0.5367, 0.3942], ["P", "4f", 0.3868, 0.5878, 0.0475]], "relaxed_in": "r²SCAN", "starting_structure": "a calculated one from the Alexandria database"}, "values": {"electron_mass_mₑ": 0.49, "electron_masses_by_direction_mₑ": {"at 6° from [101]": 0.29, "at 2° from [10−1]": 0.64, "along b": 0.9}, "electron_density_of_states_mass_mₑ": 0.58, "effective_density_of_conduction_states_at_300_K_per_cm3": 1.1e+19, "conduction_bottom_at": "zone-boundary point k = (0, 0, 0.5)", "distance_to_the_next_conduction_band_eV": 0.81, "hole_mass_mₑ": 0.72, "hole_masses_by_direction_mₑ": {"at 10° from a": 0.45, "along b": 0.57, "at 10° from the normal to the ab plane": 4.8}, "hole_density_of_states_mass_mₑ": 0.98, "effective_density_of_valence_states_at_300_K_per_cm3": 2.4e+19, "valence_top_at": "zone-boundary point k = (0.5, 0, 0)", "distance_to_the_next_valence_band_eV": 0.28}, "ground_state": {"method": "r²SCAN", "program": "dft", "energy_above_hull_meV_per_atom": 0, "magnetic_order": "none"}, "notes_on_the_results": {"notes": ["The gap of these bands, 0.13 eV, is well under HSE06's with spin–orbit coupling, 0.47, so a light band's mass is probably too light.", "The remaining notes are on the crystal's structure and ground state.", "In r²SCAN, a gap as narrow as this crystal's is often half the real one, or less."], "on_the_method": {"known_error": "These bands' gap is far from HSE06's, which our tests don't cover, and a light band's mass can then be off by a factor of two or more."}}, "run_times": {"this_property": ["r²SCAN single point with band energies, 6 runs (12 atoms, 84 k-points): from 12 s (bands at 222 k-points) to 41 s (bands at 320 k-points) on 16 vCPUs, summing to 2.6 min.", "BoltzTraP2, band interpolation and Boltzmann transport (12 atoms, 3 bands, 783 irreducible k-points): 29 s on 4 vCPUs (AMD EPYC).", "Together these used 43 vCPU-minutes."]}}